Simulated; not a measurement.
{"formula": "ZrFeNiSi2", "space_group": "I-4m2", "property": "magnetic ground state among collinear orders", "method": {"name": "r²SCAN", "program": "dft", "known_error": "On metals of V to Ni other than oxides and halides in our tests, it told rightly whether a magnet has a net moment or is an antiferromagnet in 82 of 96, made strong magnets' net moments 14% too large on average, and gave moments to 13 of 22 that have no magnetic order. Its competing phases and elements may have used any of our builds. Put on one zero, their energies agreed within 0.13 meV per atom in nine of ten, but about one magnetic run in fifty ended in another state."}, "notes": ["The moments are spins alone, and a site's is that within a sphere whose radius is about 0.4 of its atom's shortest bond.", "r²SCAN puts the magnetic metals Cr, Fe and Co too low in energy beside many of their compounds, so one that has been made can seem unstable, most of all where that element is among its competing phases.", "Plain r²SCAN's moments in the antiferromagnetic metals that we tested were about right where the measured ones are large, but 1 to 2 μB too high where those are about 2 μB or less. Plain r²SCAN also gives moments, small or large, to many metals that have no magnetic order."], "caution": "Some of these results are doubtful; see the notes after them.", "values": {"magnetic_order": "antiferromagnetic", "kind_of_order_is_decided_in_this_method": true, "net_moment_μB_per_formula_unit": 0.0, "site_moments_μB": {"Fe": [1.34, -1.34]}, "list_of_orders": [{"order": "spins opposed in half of the Fe–Fe pairs at 3.81 Å, half at 5.39 Å and 1/4 at 5.45 Å", "energy_meV_per_magnetic_atom": -28}, {"order": "spins opposed in all of the Fe–Fe pairs at 3.81 Å, none at 5.39 Å and half at 5.45 Å (1.6 μB on Fe)", "energy_meV_per_magnetic_atom": -27}, {"order": "the ground state's order (spins opposed in half of the Fe–Fe pairs at 3.81 Å, all at 5.39 Å and half at 5.45 Å)", "energy_meV_per_magnetic_atom": -17.2}, {"order": "spins opposed in 3/4 of the Fe–Fe pairs at 3.81 Å, half at 5.39 Å and half at 5.45 Å", "energy_meV_per_magnetic_atom": -16.4}, {"order": "parallel spins", "energy_meV_per_magnetic_atom": 0}]}, "structure": {"cell": {"a": 3.766, "c": 9.651}, "sites": [["Zr", "2a", 0, 0, 0], ["Fe", "2c", 0, 0.5, 0.25], ["Ni", "2d", 0, 0.5, 0.75], ["Si", "4e", 0, 0, 0.3786]], "relaxed_in": "r²SCAN", "starting_structure": "a calculated one from the Alexandria database"}, "ground_state": {"method": "r²SCAN", "program": "dft", "energy_above_hull_meV_per_atom": 25}, "notes_on_the_results": {"notes": ["By their coarse meshes of k-points, the list's energies can be several meV off.", "Spins are opposed in half of the Fe–Fe pairs at 3.77 Å and in all at 5.33 Å. The spins form alternating (101) layers, 3.5 Å apart.", "This is the lowest state found from 11 collinear starts. The list's distances and energies, per Fe, are from rougher runs with fewer k-points, on the structure relaxed from parallel spins. With the two compared states relaxed and with the full k-points, this state lies 37 meV per Fe below parallel spins. The order that is lowest in the list ends 5.9 meV per Fe above this one. The list leaves out further states, from +25 up.", "By our own fit to the orders' energies, the Fe–Fe pairs at 3.81 Å favour opposed spins, yet this order has half of them parallel. So a non-collinear order, which this search leaves out, may be lower.", "In its magnetic order, a distortion strains the crystal by up to 0.2%, which is averaged out in the structure that is given."]}}